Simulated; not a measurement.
{"formula": "CaAgP", "space_group": "F-43m", "property": "refractive index and optical absorption", "method": {"name": "r²SCAN by independent particles, moved to HSE06's gap, without excitons, local fields, phonons or spin–orbit coupling", "program": "dft", "known_error": "In our tests on 54 crystals with direct gaps over 1.2 eV, it missed the refractive index measured below the gap by 3% on average, while Abbe numbers were about a quarter too high, and absorption near the edge was often only half the measured."}, "notes": ["The onsets share the error of HSE06's gap. In our tests on 80 compounds of Cu or Ag, HSE06 missed the measured gap by 0.35 eV on average, and was usually too narrow."], "caution": "Some of these results are doubtful; see the notes after them.", "structure": {"cell": {"a": 6.447}, "sites": [["Ca", "4a", 0, 0, 0], ["Ag", "4b", 0.5, 0.5, 0.5], ["P", "4c", 0.25, 0.25, 0.25]], "relaxed_in": "r²SCAN", "starting_structure": "a calculated one from the Alexandria database"}, "values": {"refractive_index_at_long_wavelengths": 2.91, "electronic_permittivity": 8.44, "refractive_index_at_589_nm": 3.2, "abbe_number": null, "onset_of_direct_absorption_at_1_per_μm_eV": 1.39, "onset_above_band_gap_eV": 0.03, "onset_of_direct_absorption_at_10_per_μm_eV": 3.02, "direct_absorption_at_589_nm_per_μm": 5.4, "efficiency_of_an_ideal_solar_cell_0.5_μm_thick_by_direct_absorption_percent": 31.9}, "ground_state": {"method": "r²SCAN", "program": "dft", "energy_above_hull_meV_per_atom": 98, "magnetic_order": "none"}, "notes_on_the_results": {"notes": ["Every transition is moved up by 0.40 eV, which makes the least direct gap 1.36 eV, as in HSE06. That is also its band gap.", "The transition across r²SCAN's least direct gap, at Γ, is allowed: its Kane energy 2|p|²/m is 6.01 eV, as a mean over polarisations. That is summed over the 3 transitions within about 0.03 eV of the lowest.", "Up to 8 eV, the mean ε₂, smoothed by 0.1 eV, has peaks of 18 at 3.9 eV, 14 at 4.6 eV and 6.3 at 7.5 eV.", "Light of 589 nm lies above the direct gap, so the index there is the real part of a complex one, which we haven't tested and which can change fast with the wavelength. The index rises by 0.1702 from 656 to 486 nm, for an Abbe number of 12.9, which doesn't count, since the crystal absorbs at or near those wavelengths.", "Sunlight (AM1.5G) offers 34.4 mA/cm² above the band gap of 1.36 eV, of which a film 500 nm thick on a mirror, with no reflection at its front, absorbs 32.6. With only the radiative loss of a perfect absorber with that gap, a film's efficiency would be 31.9%.", "Spin–orbit coupling, which is left out, narrows the band gap by 0.05 eV, and may move the onsets by as much.", "The remaining notes are on the crystal's structure and ground state.", "The crystal lies 98 meV per atom above another structure of this formula, a measured one (COD 7209300) in space group P-62m.", "At its size, the gap in r²SCAN is typically 20 to 40% too narrow, by our tests, and can be under half the real one."]}, "run_times": {"this_property": ["HSE06 single point (3 atoms, 6×6×6 k-mesh): 7 s on 16 vCPUs (Intel Xeon).", "r²SCAN single point with independent-particle optics (3 atoms, 8×8×8 k-mesh, 36 bands, k·p interpolation between the k-points): 15 s on 4 vCPUs (Intel Xeon).", "r²SCAN single point with independent-particle optics (3 atoms, 8×8×8 k-mesh, 1 k-point for the optics, 11 empty bands): 5 s on 4 vCPUs (Intel Xeon).", "Together these used 3.2 vCPU-minutes."]}}